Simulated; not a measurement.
{"formula": "Y4ScMg", "space_group": "P4/mmm", "property": "plasma frequency and Fermi velocity", "method": {"name": "r²SCAN", "program": "The DFT code and BoltzTraP2 26.3.1", "known_error": "In our tests on 28 metals, its plasma frequencies missed the measured ones by 13% in the median and were mostly too high, most of all in the magnets Fe and FeSn, at 1.7 and 2.6 times the measured."}, "notes": ["BoltzTraP2 interpolated the bands from 300 irreducible k-points. The sums over the Fermi surface are at 300 K, without spin–orbit coupling. The plasma frequency is Drude's, unscreened. All electrons are taken to have one mean free path λ, which isn't calculated. Correlations that make electrons heavier are left out.", "These are the figures of the magnetic order that is given, and can change much with that order.", "The remaining notes are on the crystal's structure and ground state.", "r²SCAN can give a metal moments that are too large, or that the real one lacks, and can choose the wrong order."], "values": {"plasma_frequency_eV": 2.52, "rms_fermi_velocity_1e5_m_per_s": 2.76, "resistivity_times_mean_free_path_1e-16_ohm_m2": 23.2, "lowest_plasma_frequency_eV": 1.54, "highest_plasma_frequency_eV": 2.88, "resistivity_times_mean_free_path_along_best_axis_1e-16_ohm_m2": 18.1, "resistivity_times_mean_free_path_along_worst_axis_1e-16_ohm_m2": 53.6, "spin_polarisation_of_current_percent": -22}, "structure": {"cell": {"a": 3.668, "c": 13.536}, "sites": [["Y", "2g", 0, 0, 0.3453], ["Y", "2h", 0.5, 0.5, 0.1666], ["Sc", "1a", 0, 0, 0], ["Mg", "1d", 0.5, 0.5, 0.5]], "relaxed_in": "r²SCAN", "starting_structure": "a calculated one from the Alexandria database"}, "ground_state": {"method": "r²SCAN", "program": "dft", "energy_above_hull_meV_per_atom": 45, "magnetic_order": "ferrimagnetic"}, "notes_on_the_results": {"notes": ["The plasma frequency is 2.88 eV in the ab plane and 1.54 along c, with a root mean square of 2.52.", "The resistivity times λ is 18.1 × 10⁻¹⁶ Ω m² in the ab plane and 53.6 along c, with a harmonic mean of 23.2.", "The mean plasma frequency is 1.58 eV for the majority spin and 1.96 eV for the minority spin, which add in squares. In these sums the two spins have 0.46 and 0.51 states per eV and atom, with root-mean-square velocities of 2.51 and 2.97 × 10⁵ m/s. With one relaxation time, the current's spin polarisation is 22%, in favour of the minority spin."]}, "run_times": {"this_property": ["r²SCAN single point with band energies, 5 runs (6 atoms, 484 k-points, spin-polarised): from 14 s (bands at 320 k-points) to 19 s (bands at 300 k-points) on 16 vCPUs (AMD EPYC), summing to 82 s.", "BoltzTraP2, band interpolation and Boltzmann transport, 3 runs (6 atoms, 12 bands): from 3 s (56 irreducible k-points) to 4 s (300 irreducible k-points) on 4 vCPUs (AMD EPYC), summing to 10 s.", "Together these used 23 vCPU-minutes."]}}